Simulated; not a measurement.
{"formula": "CaY2InO", "space_group": "P4/mmm", "property": "relaxed structure and formation energy", "method": {"name": "r²SCAN", "program": "dft", "known_error": "On compounds other than oxides and halides in our tests, it missed measured formation enthalpies by 0.06 eV per atom and volumes by 1.6% on average. Its competing phases and elements may have used any of our builds. Put on one zero, their energies agreed within 0.13 meV per atom in nine of ten, but about one magnetic run in fifty ended in another state."}, "notes": ["A learned potential took the relaxation's first steps, and DFT finished it. No distortion of lower symmetry was looked for, except any that an order of spins or orbitals brings, so the crystal may be unstable against one.", "The hull is built from a list of measured and predicted phases of these elements, in the same method. Most of those were relaxed by a learned potential and then loosely by DFT, which in a few left the potential's cell as it was.", "In our tests the cohesive energies of 22 transition metals missed by 0.4 eV per atom on average, and a compound carries its elements' errors in proportion.", "The states at the Fermi level are averaged over about 0.1 eV.", "Our list of phases has no other structure of this formula, so none was compared."], "structure": {"cell": {"a": 4.788, "c": 4.788}, "sites": [["Ca", "1a", 0, 0, 0], ["Y", "2e", 0, 0.5, 0.5], ["In", "1c", 0.5, 0.5, 0], ["O", "1b", 0, 0, 0.5]], "relaxed_in": "r²SCAN", "before_relaxation": {"source": "a calculated one from the Alexandria database", "space_group": "P4/mmm", "cell": {"a": 4.811, "c": 4.827}, "sites": [["Ca", "1a", 0, 0, 0], ["Y", "2e", 0, 0.5, 0.5], ["In", "1c", 0.5, 0.5, 0], ["O", "1b", 0, 0, 0.5]]}}, "values": {"formation_energy_eV_per_atom": -1.587, "energy_above_hull_meV_per_atom": 15, "cohesive_energy_eV_per_atom": 4.7, "band_gap_eV": 0.0, "states_at_fermi_level_per_eV_per_atom": 0.4, "unenhanced_sommerfeld_coefficient_mJ_per_K2_per_mol_of_atoms": 0.95, "density_g_per_cm3": 5.28, "volume_Å3_per_atom": 21.95, "magnetic_order": "none", "dimensions_of_bonding": 3, "is_polar": false, "nearest_neighbours_Å": {"Ca–O": 2.39, "Y–O": 2.39, "Ca–In": 3.39}, "neighbours": {"Ca": "2 O at 2.39 Å (180° apart), 4 In at 3.39 Å and 8 Y at 3.39 Å", "Y": "2 O at 2.39 Å (180° apart), 4 Y at 3.39 Å, 4 Ca at 3.39 Å and 4 In at 3.39 Å", "In": "4 Ca at 3.39 Å and 8 Y at 3.39 Å [cuboctahedron]", "O": "4 Y at 2.39 Å and 2 Ca at 2.39 Å [OY₄Ca₂ octahedron]"}, "lowest_mixture_of_other_formulas": [{"formula": "Ca2YInO", "space_group": "P4/mmm", "share_of_atoms": 0.4, "formation_energy_eV_per_atom": -1.617, "structure_is_from": "OQMD"}, {"formula": "CaY5In3", "space_group": "P6_3/mcm", "share_of_atoms": 0.36, "formation_energy_eV_per_atom": -0.503, "structure_is_from": "OQMD"}, {"formula": "Y2O3", "space_group": "Ia-3", "share_of_atoms": 0.2, "formation_energy_eV_per_atom": -3.871, "structure_is_from": "the Materials Project"}, {"formula": "Y", "share_of_atoms": 0.04}], "energy_above_that_mixture_meV_per_atom": 15}, "notes_on_the_results": {"notes": ["The formation energy is relative to fcc Ca, hcp Y (ferromagnetic in r²SCAN, unlike the real metal; the moments lower that metal by about 40 meV per Y atom), tetragonal In and O₂ molecules.", "No lower state came from starting with parallel or opposed spins."]}, "run_times": {"relaxation_and_ground_state": ["The learned potential PET-MAD, first guess at the structure, which DFT may not use (5 atoms): 11 s on 4 vCPUs (AMD EPYC).", "r²SCAN single point, 11 runs: from 5 s (5 atoms, 288 k-points, light settings) to 17 s (10 atoms, 144 k-points, spin-polarised, light settings) on 4 vCPUs (AMD EPYC), summing to 2.1 min.", "r²SCAN relaxation (5 atoms, 320 k-points, 5 steps): 13 s on 4 vCPUs (AMD EPYC).", "r²SCAN single point with band energies (5 atoms, 392 k-points, bands at 193 k-points): 12 s on 4 vCPUs (AMD EPYC).", "Together these used 11 vCPU-minutes."]}}